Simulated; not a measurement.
{"material": "amorphous Sn₇₈Ge₂₂ oxide", "nominal_atomic_percent": {"Ge": 7.33, "O": 66.67, "Sn": 26.0}, "how_its_cells_were_made": "The learned potential PET-MAD-S 1.6 cooled 6 melts of about 100 atoms (starting temperature 3200 to 3600 K) at 71 to 80 K/ps, with its pressure corrected to DFT's, to 45% of their starting temperature, and then to 300 K in a few ps. VASP, in r²SCAN+rVV10 without spin, then relaxed each glass's atoms and volume at 0 K. Springs kept the hot anions from pairing. So fast a quench leaves more disorder than a real glass has, and the composition may really crystallise or unmix.", "cell": "Number 4 of 6. One cell's values scatter about the glass's.", "atoms_in_the_cell": {"Ge": 7, "O": 66, "Sn": 26}, "structure": {"method": "A learned potential's quench, last relaxed in r²SCAN+rVV10 by our DFT code.", "cubic_cell_side_angstrom": 10.627, "positions_angstrom": {"Ge": [[5.16, 0.13, 0.33], [5.33, 4.43, 9.93], [0.36, 4.59, 2.54], [10.19, 2.73, 9.67], [9.55, 2.12, 5.12], [4.79, 10.18, 3.99], [9.01, 8.21, 0.69]], "O": [[8.33, 9.56, 2.08], [1.6, 6.45, 8.88], [5.4, 1.33, 4.57], [10.46, 9.32, 7.7], [0.07, 8.16, 1.65], [4.9, 0.32, 2.35], [5.08, 8.38, 3.38], [4.17, 5.45, 4.06], [0.54, 7.41, 5.99], [2.88, 8.19, 7.12], [9.48, 9.7, 10.31], [3.35, 7.32, 0.91], [10.59, 1.07, 6.12], [0.35, 0.14, 1.97], [4.06, 10.49, 9.62], [0.48, 1.14, 9.31], [10.38, 2.03, 3.52], [2.39, 10.57, 7.13], [6.16, 9.02, 7.86], [2.73, 2.49, 6.25], [5.63, 6.31, 1.74], [0.55, 9.68, 4.61], [3.93, 4.33, 0.4], [8.53, 3.38, 9.24], [2.36, 5.22, 6.28], [10.01, 5.54, 7.36], [2.43, 1.09, 0.81], [1.71, 8.85, 10.02], [2.85, 2.33, 8.85], [5.29, 0.94, 7.29], [3.52, 2.71, 3.2], [8.23, 7.1, 1.93], [6.57, 9.78, 4.62], [4.94, 3.67, 5.87], [7.47, 8.12, 10.26], [6.45, 3.93, 3.5], [9.29, 4.33, 2.04], [2.84, 0.01, 3.9], [5.55, 9.18, 0.93], [1.46, 5.72, 1.72], [7.23, 5.2, 6.84], [10.02, 7.06, 10.14], [10.32, 6.0, 3.77], [1.3, 4.21, 4.14], [5.1, 6.58, 6.45], [10.53, 2.99, 7.85], [4.29, 9.56, 5.62], [5.95, 3.04, 9.0], [8.38, 7.79, 7.78], [1.28, 3.11, 1.85], [5.24, 1.93, 0.62], [6.69, 4.09, 0.67], [2.26, 7.77, 3.85], [7.15, 6.37, 4.06], [8.97, 8.4, 4.57], [9.7, 3.88, 5.45], [8.17, 10.58, 7.14], [7.39, 1.78, 2.06], [8.6, 0.64, 4.54], [6.31, 5.91, 9.59], [0.75, 3.9, 10.16], [4.47, 7.53, 8.94], [4.19, 4.68, 8.41], [6.88, 0.4, 9.97], [7.93, 2.44, 6.17], [9.29, 1.84, 0.41]], "Sn": [[1.85, 1.38, 2.79], [8.74, 3.97, 7.31], [0.16, 7.91, 3.63], [6.78, 0.76, 5.9], [7.45, 5.22, 2.23], [4.41, 2.73, 7.61], [5.38, 7.46, 0.1], [4.21, 9.69, 7.81], [1.39, 1.61, 7.5], [3.15, 3.87, 4.84], [2.46, 3.04, 0.11], [0.83, 10.4, 0.06], [7.26, 8.33, 3.4], [9.1, 0.82, 2.37], [1.38, 7.06, 0.24], [9.64, 9.78, 5.95], [10.46, 7.36, 8.1], [5.5, 2.24, 2.74], [5.97, 5.22, 5.16], [6.54, 6.96, 7.81], [0.44, 5.43, 5.6], [7.9, 9.58, 8.9], [3.82, 6.93, 2.79], [7.3, 2.28, 10.6], [3.29, 6.34, 7.71], [2.31, 9.22, 5.47]]}}, "density": {"method": "The volume that VASP's r²SCAN+rVV10 gave after the learned potential's quench.", "known_error": "It was 4% from the measured density (root mean square) in 45 oxide glasses and dense films.", "g_per_cm3": 6.43}, "thermal_conductivity": {"method": "Calculated by the harmonic theory of Allen and Feldman, in r²SCAN+rVV10 without spin, by our plane-wave PAW DFT code. That relaxed the cell's atoms again at its volume, to 0.003 eV/Å, and found its force constants by perturbation theory, at 500 eV and Γ. They were interpolated to 4×4×4 wavevectors, with the long-ranged forces of the Born charges. A mode's diffusivity sums its couplings to the others by the heat flux, and we gave that sum's delta function a Gaussian's standard deviation of 1.2 meV, which is four spacings of the lower half of the modes. The modes have Bose–Einstein statistics, and the structure is frozen at every temperature. Anharmonicity, the long free paths of sound waves, any electrons' heat and a film's interfaces are left out.", "known_error": "It usually reads low, and it failed its check on films. For about 55 bulk oxide glasses at room temperature, it gave a median 0.8 of the measured value, and 0.65 to 1.1 for eight in ten. About a quarter of those were measured as diffusivities, which we multiplied by our own heat capacities. For 19 oxide and nitride films the median was 0.8 too, but that range was 0.5 to 1.6, and it predicted the changes between one laboratory's films no better than assuming none. In–Zn and In–Ga–Zn oxides read 0.45 to 0.75, and no oxide of Hf or Zr could be checked. Other temperatures are nearly unchecked, and the cold values can be much lower still, as Si₃N₄'s was at 100 K.", "at_300_k_w_per_m_k": 0.852, "along_x_y_and_z_at_300_k_w_per_m_k": [0.876, 0.82, 0.86], "by_temperature_w_per_m_k": {"100 K": 0.431, "150 K": 0.593, "200 K": 0.709, "250 K": 0.793, "300 K": 0.852, "400 K": 0.926, "500 K": 0.968, "600 K": 0.992}}, "dielectric_response": {"method": "Perturbation theory in r²SCAN+rVV10 by our DFT code, on a shifted 2×2×2 mesh, with the ions' part from the harmonic modes at Γ. One soft mode can dominate that part in a cell.", "known_error": "These weren't themselves checked against measurements. In 356 oxide cells both constants were a median 2% above those of a method in VASP, whose static constant erred by about 25% against measured oxides. That one was 1.6 to 1.8 times too high for five of nine films with much La or Zr, and only 0.4 to 0.6 of the four highest measured constants, those of Nb₂O₅, SrTa₂O₆, LaLuO₃ and a bismuth borate.", "electronic_dielectric_constant": 4.29, "static_dielectric_constant": 14.9, "mean_born_charges_e": {"Ge": 3.87, "O": -2.07, "Sn": 4.22}}, "run_times": ["r²SCAN+rVV10 relaxation, perturbation theory with a field and Allen–Feldman sums in our DFT code (99 atoms): 579 s on 16 vCPUs (AMD EPYC)."]}